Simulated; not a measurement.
{"fragment": "SiHOCH(CH2N(CH3)2)(CH3)", "formula": "SiC5H13NO", "face": "Cu(111)", "about": "Part of a network of reactions for the thermal atomic layer deposition of Cu on itself. The slab was cut from the crystal at rev-vdW-DF2's lattice (a = 3.608 Å), and is 6.2 Å thick, with its lowest 50% of atoms held. In rev-vdW-DF2's tests of this slab with Cl, CO and an adatom, a finer k-mesh than the energies' moved an energy of adsorption by up to 0.02 eV (1.4%), a wider cell (where the site was the same) by 0.03 eV (2.2%), and more held layers by 0.04 eV (3.0%), where the percentages are of those energies' mean size.", "method": "Plane-wave PAW DFT. rev-vdW-DF2 made the structures and vibrations, from starts that learned potentials proposed, and r²SCAN+rVV10, optB88-vdW and RPBE are single points on those structures. optB88-vdW is close kin to rev-vdW-DF2, so their agreement shows little, and RPBE has no dispersion, so it binds large fragments too weakly. A star marks what is adsorbed. Each fragment is alone in its cell on a clean face, where a film that grows is crowded and rough. Energies are electronic, with no zero-point energy unless they say so. The slab is Cu64, with its lowest 32 atoms held, in a cell of 0.90 nm² by 25 Å, with a dipole correction. Its k-mesh is 2×2 shifted for structures and 4×4 shifted for energies, which are extrapolated from a Gaussian smearing of 0.2 eV. Each energy had a search for lower electronic states. rev-vdW-DF2's also tested for a magnet, and the other methods have spin only where it found one. Free molecules and solids were relaxed in rev-vdW-DF2 too, in cells and meshes of their own, and each method has one cutoff for them and the slab. Atoms count as bonded within 1.22 times the sum of their covalent radii plus 0.1 Å, and hollows of different stacking aren't told apart. Wavenumbers are with the slab held still, so by the reduced mass the stretch of a bond to one of its atoms is too low, by up to about half where that atom is much the lighter.", "search": "The learned potential PET-MAD relaxed 112 starts, which were made by docking it at random sites. It then tried 96 changes to the lowest. Another learned potential relaxed 144 more starts. DFT relaxed 5 of the proposed structures.", "known_errors": ["Against 9 binding energies of H, O and small molecules on Ru, Rh and Ir, derived from measurements, the mean absolute error was 0.33 eV (29% of the mean size) in rev-vdW-DF2, 0.49 (43%) in r²SCAN+rVV10, 0.33 (29%) in optB88-vdW and 0.29 (25%) in RPBE. In rev-vdW-DF2, all of them were too strong. RPBE's error is mostly that of NH₃ and two alkanes, which it binds too weakly or not at all. In rev-vdW-DF2, 7 differences between them of over 0.2 eV (0.61 on average) were 25% off, and 100% had the right sign. So rev-vdW-DF2 missed our pass mark (0.2 eV and 25%, with differences under 50% off and 85% right in sign). Trends between faces are barely tested. No measured case had a halogen, a precursor or a large ligand, or was on Mo or a compound.", "A random 75 early fragments were searched again, about three times as hard and from another seed. In rev-vdW-DF2 that found a state over 0.1 eV lower (3% of a mean formation energy) in 6 of them, by at most 0.8 eV. The larger ones among them had had about 50 to 65 starts on PET-MAD, where later ones have 112."], "first_starts_that_became_something_else_on_PET-MAD": {"cyclo[CH(CH3)CH2N(CH3)2SiHO]*": 3, "SiOCH(CH2N(CH3)2)(CH3)* + H*": 2}, "formation_energy_eV": {"reaction": "5 CH4(g) + NH3(g) + H2O(g) + SiH4(g) → SiHOCH(CH2N(CH3)2)(CH3)* + 8 H2(g)", "rev-vdW-DF2": 2.86, "r²SCAN+rVV10": 3.07, "optB88-vdW": 2.72, "RPBE": 5.74, "range": "3.02 eV, 84% of their mean size (0.35 eV without RPBE)", "signs": "agree"}, "in_rev-vdW-DF2": {"bonded": "Si to 3 Cu", "bonds_to_the_slab_Å": {"Si20–Cu(s)": [2.31, 2.36, 2.55]}, "own_bonds_Å": {"C1–C5": 1.52, "C5–C7": 1.52, "C7–N10": 1.48, "N10–C11": 1.48, "N10–C15": 1.48, "C5–O19": 1.42, "O19–Si20": 1.68, "Si20–H21": 1.5}, "bader_charge_e": 0.19, "bader_charges_e": {"C1": 0.02, "C5": 0.51, "C7": 0.31, "N10": -0.92, "C11": 0.29, "C15": 0.29, "O19": -1.32, "Si20": 1.57}, "work_function_eV": {"clean": 5.02, "with_it": 3.99}, "d_band_centre_of_the_bonded_atoms_when_clean_eV": -2.44, "largest_move_of_a_slab_atom_Å": 0.27, "wavenumbers_cm-1": "50 58 73 96 98 138 156 171 201 213 238 258 278 308 327 340 419 432 448 495 532 697 790 822 877 906 956 988 1004 1045 1075 1092 1122 1144 1162 1215 1229 1263 1307 1350 1362 1381 1399 1414 1418 1426 1432 1435 1439 1445 2059 2657 2855 2867 2876 2942 2959 2966 2976 2997 3014 3016 3075", "poses_and_their_eV_above_it_on_the_structures_mesh": [["N to 1 Cu; Si to 3 Cu", 0.0], ["Si to 3 Cu", 0.0], ["N to 1 Cu; Si to 3 Cu", 0.05], ["Si to 3 Cu", 0.2]], "structure_Å": "C1 0.00 0.00 3.74; H2 0.23 -0.01 4.82; H3 -0.98 0.47 3.59; H4 -0.06 -1.04 3.39; C5 1.08 0.74 2.97; H6 0.78 0.72 1.89; C7 1.16 2.20 3.38; H8 1.38 2.27 4.46; H9 0.14 2.61 3.22; N10 2.09 3.09 2.64; C11 3.48 2.90 3.12; H12 3.84 1.89 2.89; H13 4.13 3.62 2.61; H14 3.54 3.07 4.21; C15 1.71 4.48 2.96; H16 1.72 4.64 4.06; H17 2.41 5.17 2.49; H18 0.70 4.69 2.58; O19 2.32 0.05 3.12; Si20 3.16 -0.74 1.90; H21 4.18 -1.38 2.79; Cu(s) 2.06 -1.56 0.05; Cu(s) 4.65 -1.53 -0.01; Cu(s) 3.40 0.68 0.02"}, "run_times": ["a search for a fragment's poses with the learned potential PET-MAD (85 atoms): 711 s on 16 vCPUs (Intel Xeon).", "relaxations with a learned potential, and not DFT (85 atoms): 37 s on one shared H100.", "rev-vdW-DF2 relaxation of a slab, 6 runs (64 to 85 atoms): 33 to 486 s each on 16 vCPUs (AMD EPYC, Intel Xeon).", "rev-vdW-DF2 single point on a slab, with a search for lower electronic states, 4 runs (64 to 85 atoms): 22 to 1,044 s each on 16 vCPUs (AMD EPYC, Intel Xeon).", "r²SCAN+rVV10 single point on a slab, with a search for lower electronic states, 2 runs (64 to 85 atoms): 208 to 210 s each on 16 vCPUs (AMD EPYC).", "optB88-vdW single point on a slab, with a search for lower electronic states, 2 runs (64 to 85 atoms): 73 to 384 s each on 16 vCPUs (Intel Xeon).", "RPBE single point on a slab, with a search for lower electronic states, 2 runs (64 to 85 atoms): 50 to 87 s each on 16 vCPUs (AMD EPYC, Intel Xeon).", "rev-vdW-DF2 force constants of an adsorbate by finite differences in the DFT code, 4 runs (85 atoms): 589 to 1,162 s each on 16 vCPUs (AMD EPYC, Intel Xeon)."]}